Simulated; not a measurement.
{"formula": "LiVO2", "space_group": "R-3m", "property": "sound speeds, the Debye temperature, and rough estimates of the thermal conductivity", "method": {"name": "Christoffel's equation for sound, starting from the crystal as relaxed in optB88-vdW", "program": "VASP 6.6.1", "in_general": "The elastic constants, from strained cells in the ground state's own method, give the speeds and the Debye temperature. Cahill's model gives the conductivity of a glass, and Slack's formula a rough one for the crystal, with no scattering calculated and the anharmonicity guessed from Poisson's ratio. In our test on 51 measured crystals, with r²SCAN's elastic constants, Slack's was typically off by a factor of 2.6, either way. The ground state's own program gives the stresses. Our own scripts fit the elastic constants to them, and apply the published formulas.", "caveats": ["The ground state's runs didn't search the filling of the open d or f shell, so a state of lower energy, perhaps with a gap, may have been missed."]}, "structure": {"cell": {"a": 2.858, "c": 14.771}, "sites": [["Li", "3a", 0, 0, 0], ["V", "3b", 0, 0, 0.5], ["O", "6c", 0, 0, 0.2457]], "relaxed_in": "optB88-vdW", "starting_structure": "a calculated one from the Materials Project"}, "values": {"longitudinal_sound_speed_of_a_polycrystal_in_km/s": null, "shear_sound_speed_of_a_polycrystal_in_km/s": null, "Debye_mean_of_the_sound_speeds_in_km/s": null, "highest_sound_speed_in_any_direction_in_km/s": null, "lowest_sound_speed_in_any_direction_in_km/s": null, "acoustic_impedance_of_a_polycrystal_in_MRayl": null, "Debye_temperature_from_the_elastic_constants_in_K": null, "least_lattice_thermal_conductivity_at_300_K_by_Cahill's_model_in_W/(m_K)": null, "lattice_thermal_conductivity_at_300_K_by_Slack's_formula_in_W/(m_K)": null}, "notes_on_the_results": {"notes": ["Sound, from the elastic constants by VASP's optB88-vdW: not settled, since a strained cell's calculation failed."]}, "run_times": {"this_calculation": ["The learned potential PET-OMat, finite-difference Hessian to precondition DFT's relaxation, 8 runs (16 atoms): 10 to 13 s each on 4 vCPUs (AMD EPYC), summing to 94 s.", "VASP, optB88-vdW relaxation in a fixed cell for the elastic constants, 7 runs (16 atoms, 1,320 k-points, spin-polarised): from 43 min (3 steps) to 3.0 h (6 steps) on 32 vCPUs, summing to 12 h.", "VASP, optB88-vdW relaxation in a fixed cell for the elastic constants, unfinished (16 atoms, 1,320 k-points, spin-polarised): 10 h on 32 vCPUs (Intel Xeon).", "Together these used 708 vCPU-hours."]}}